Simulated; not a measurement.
{"formula": "La5Si4", "space_group": "P4_12_12", "property": "a calculation that gave no result", "of": {"calculation": "a metal's optical spectrum", "settings": {"wavelength": 633, "thickness": 10, "windows": true}}, "method": {"name": "a metal's optical spectrum, for the crystal as relaxed in r²SCAN", "program": "dft"}, "caution": "The crystal's structure or ground state is in some doubt; see the notes after the results.", "structure": {"cell": {"a": 8.048, "c": 15.755}, "sites": [["La", "4a", 0.1924, 0.1924, 0], ["La", "8b", 0.011, 0.6206, 0.697], ["La", "8b", 0.0225, 0.1261, 0.6255], ["Si", "8b", 0.0797, 0.2895, 0.809], ["Si", "8b", 0.1705, 0.8042, 0.9565]], "relaxed_in": "r²SCAN", "starting_structure": "a measured one from the Crystallography Open Database"}, "ground_state": {"method": "r²SCAN", "program": "dft", "energy_above_hull_meV_per_atom": 6, "magnetic_order": "ferromagnetic", "kind_of_order_is_decided_in_this_method": false}, "notes_on_the_results": {"notes": ["It was stopped before it finished.", "The remaining notes are on the crystal's structure and ground state.", "The magnetic order is undecided, since the lowest states are too close to rank with confidence. DFT often gives a metal weak moments that the real one lacks, so this one's may not be real."]}, "run_times": {"this_calculation": ["r²SCAN single point with independent-particle optics, with its SCF unconverged, 2 runs (36 atoms, 128 k-points, 515 empty bands, spin-polarised): 49 min to 1.7 h each on 16 vCPUs (AMD EPYC).", "r²SCAN single point with independent-particle optics, out of memory (36 atoms, 128 k-points, 515 empty bands, spin-polarised): 2 s on 16 vCPUs (AMD EPYC).", "Together these used 41 vCPU-hours."]}}